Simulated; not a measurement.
{"formula": "AgTeSe3", "space_group": "C2/m", "property": "Bader charges", "method": {"name": "r²SCAN+rVV10, with Bader's analysis of the density", "program": "our DFT code", "known_error": "In our tests on over 100 crystals, our DFT code's and VASP's mean charges of an element differed by 0.01 e in the median, and by about 0.3 e at most, in perchlorates, where our DFT code's match a calculation with all the electrons."}, "notes": ["Sites are numbered by element in the order of the structure's list, and are given only where an element's atoms differ by 0.05 e or more.", "A Bader charge is not an oxidation state: in a salt it's usually smaller, and in an alloy it also counts how the atoms share the space.", "Our own script averages the atoms' charges, and gives any maximum of the density on a bond between two like atoms of a non-metal or metalloid to those atoms.", "Electrons between the atoms, as in an electride, count as an atom's unless the density has a maximum there.", "The values leave out spin–orbit coupling.", "The remaining notes are on the crystal's structure and ground state.", "r²SCAN+rVV10 puts Cu's and Ag's filled d levels too high, so such a compound's gap is typically 0.6 to 1.1 eV too narrow, and can close."], "structure": {"cell": {"a": 15.283, "b": 3.945, "c": 9.763, "beta": 120.17}, "sites": [["Ag", "4i", 0.1723, 0, 0.0653], ["Te", "4i", 0.134, 0, 0.5101], ["Se", "4i", 0.3438, 0, 0.687], ["Se", "4i", 0.3596, 0, 0.2853], ["Se", "4i", 0.4618, 0, 0.0834]], "relaxed_in": "r²SCAN+rVV10", "starting_structure": "a calculated one from the Alexandria database"}, "values": {"mean_charges_e": {"Ag": 0.34, "Te": 0.61, "Se": -0.32}, "charges_of_unlike_sites_e": {"Se1": -0.27, "Se2": -0.47, "Se3": -0.21}, "mean_basin_volumes_Å3": {"Ag": 22.4, "Te": 26.9, "Se": 26.0}}, "ground_state": {"method": "r²SCAN+rVV10", "program": "our DFT code", "energy_above_hull_meV_per_atom": 76, "magnetic_order": "none"}, "notes_on_the_results": {"notes": ["The remaining notes are on the crystal's structure and ground state.", "The crystal's relaxation began in space group P-1 with 10 atoms in the primitive cell, and ended within 0.03 Å of the higher symmetry of space group C2/m."]}, "run_times": {"this_property": ["Our DFT code, r²SCAN+rVV10 single point with Bader charges (10 atoms, 420 k-points): 39 s on 16 vCPUs (AMD EPYC)."]}}